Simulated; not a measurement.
{"formula": "Li4PdIrO6", "space_group": "C2", "property": "magnetic ordering temperature, exchange couplings and magnons", "method": {"name": "r²SCAN fit to collinear orders' energies, with a classical Monte Carlo", "program": "The DFT code and UppASD 6.0.2", "known_error": "On insulators in our tests, it came within a quarter of the measured ordering temperature for 8 of 17, and was mostly too high."}, "notes": ["These values belong to the calculated collinear order, which may well not be the real one, and another order would have others.", "The couplings are from the energies of collinear orders, with the relaxed crystal held. 10 runs were made, in cells of up to 24 atoms. The k-meshes have 90 to 108 points. The order's distortion, which is averaged out of the structure, is left out of these runs too. It lowers the calculated order, so the model can understate that order's stability and its ordering temperature.", "The model leaves out anisotropy, which can hold a collinear order against a small gain.", "The Curie–Weiss temperature is much rougher than an ordering temperature, and can have the wrong sign where couplings compete.", "A coupling's neighbours are the number of such pairs that an atom of its first site has, on average.", "With the same couplings, quantum spins S would have mean-field and Curie–Weiss temperatures (S + 1)/S times as large as these classical ones.", "The values leave out spin–orbit coupling.", "The remaining notes are on the crystal's structure and ground state.", "The ground state's two gaps alone don't show whether spin–orbit coupling has inverted the bands.", "With spin–orbit coupling a gap in r²SCAN is usually too narrow, unless the bands are inverted, so it needn't be nearer the real one than the gap without.", "The magnetic orders were compared without spin–orbit coupling, which is strong on Ir, and can change which is lowest.", "r²SCAN can choose the wrong magnetic order, or give one to a crystal that really has none."], "caution": "Some of these results are doubtful; see the notes after them.", "values": {"curie_temperature_K": null, "mean_field_temperature_K": null, "curie_weiss_temperature_K": 18, "model_keeps_the_order": false, "magnon_bandwidth_meV": null, "mean_spins_with_what_they_induce_μB": {"Ir": 1.0}, "chief_couplings": [{"pair": "Ir–Ir", "distance_Å": 5.06, "neighbours": 2, "J_meV": -0.85}, {"pair": "Ir–Ir", "distance_Å": 5.14, "neighbours": 2, "J_meV": 5.16}, {"pair": "Ir–Ir", "distance_Å": 5.17, "neighbours": 4, "J_meV": -1.77}, {"pair": "Ir–Ir", "distance_Å": 5.87, "neighbours": 2, "J_meV": -1.1}, {"pair": "Ir–Ir", "distance_Å": 6.6, "neighbours": 4, "J_meV": 1.3}]}, "structure": {"cell": {"a": 5.136, "b": 8.979, "c": 5.055, "beta": 109.64}, "sites": [["Li", "2a", 0, 0, 0], ["Li", "2a", 0, 0.3268, 0], ["Li", "2a", 0, 0.6493, 0], ["Li", "2b", 0, 0.156, 0.5], ["Pd", "2b", 0, 0.4915, 0.5], ["Ir", "2b", 0, 0.8239, 0.5], ["O", "4c", 0.2293, 0.6587, 0.7347], ["O", "4c", 0.2456, 0.8318, 0.269], ["O", "4c", 0.2492, 0.9856, 0.7352]], "relaxed_in": "r²SCAN", "starting_structure": "a calculated one from the Open Quantum Materials Database"}, "ground_state": {"method": "r²SCAN", "program": "dft", "energy_above_hull_meV_per_atom": 34, "magnetic_order": "ferromagnetic", "kind_of_order_is_decided_in_this_method": false}, "notes_on_the_results": {"notes": ["They are fitted to E = −Σ J e·e over pairs of unit vectors, so a positive J favours parallel spins. There are 5 couplings, out to 6.6 Å, which take in those of longer bonds. They have as many terms as there are energies, so nothing tests the fit. One of the orders lies 11 meV per spin below the calculated order.", "All of one atom's couplings add up to: Ir +4.55 meV.", "Cooled in UppASD, the model ends in another collinear order, 11 meV per spin below this order. That gain is 82.8% of the cooled state's energy. In that state the Ir–Ir pairs at 5.17 Å that are parallel in this order have a mean cosine of −1.00, and the Ir–Ir pairs at 5.87 Å that are parallel in this order have a mean cosine of −1.00.", "In a classical Monte Carlo (UppASD) the cooled state orders at 80 K, against 103 K in mean field. Since that state isn't the collinear order that was calculated, neither of its temperatures is given as a value.", "The remaining notes are on the crystal's structure and ground state.", "The magnetic order is undecided, since the lowest states are too close to rank with confidence.", "The gap depends on the order: in r²SCAN and on the same k-points, another state, with opposed spins and no net moment, has a gap that is 0.09 eV wider.", "A distortion to a lower symmetry strains the crystal by up to 1.0% and shifts atoms by up to 0.07 Å, which is averaged out in the structure that is given.", "Without a U, the gap in r²SCAN of a compound with moments on an open d shell can be several times too narrow."]}, "run_times": {"this_property": ["r²SCAN single point, 10 runs (24 atoms, spin-polarised): from 11 s to 88 s (both of those: 96 k-points) on 16 vCPUs, summing to 6.1 min.", "UppASD, classical Heisenberg Monte Carlo temperature scan with the model's ground state (4 spins and 28 couplings per cell, supercells of some thousands of spins): 32 s on 16 vCPUs (AMD EPYC).", "Together these used 1.8 vCPU-hours."]}}